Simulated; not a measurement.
{"formula": "Na2BiAcF8", "space_group": "Pmmm", "property": "refractive index and optical absorption", "method": {"name": "r²SCAN by independent particles, moved to HSE06's gap, without excitons, local fields, phonons or spin–orbit coupling", "program": "dft", "known_error": "In our tests on 54 crystals with direct gaps over 1.2 eV, it missed the refractive index measured below the gap by 3% on average, while Abbe numbers were about a quarter too high, and absorption near the edge was often only half the measured."}, "notes": ["If p, d or f levels of Bi form a band edge, spin–orbit coupling mixes them, which can shrink the spread between polarisations.", "The onsets share the error of HSE06's gap. In our tests on 56 compounds of Tl, Pb or Bi, HSE06 without spin–orbit coupling missed the measured gap by 0.5 eV on average, and was usually too wide.", "Coordinates of k are in the reciprocal axes of the conventional cell.", "The remaining notes are on the crystal's structure and ground state.", "Without spin–orbit coupling, the gap in r²SCAN of a compound of Pb, Bi or Po can be far wider than the real one, as it is in PbTe and Bi₂Te₃.", "With spin–orbit coupling a gap in r²SCAN is usually too narrow, so it needn't be nearer the real one than the gap without."], "caution": "Some of these results are doubtful; see the notes after them.", "structure": {"cell": {"a": 4.044, "b": 5.599, "c": 8.048}, "sites": [["Na", "2q", 0, 0, 0.2356], ["Bi", "1f", 0.5, 0.5, 0], ["Ac", "1h", 0.5, 0.5, 0.5], ["F", "2m", 0, 0.2666, 0], ["F", "2n", 0, 0.2469, 0.5], ["F", "4v", 0.5, 0.2557, 0.238]], "relaxed_in": "r²SCAN", "starting_structure": "a calculated one from the Alexandria database"}, "values": {"refractive_index_at_long_wavelengths": 1.57, "electronic_permittivity": 2.46, "refractive_index_at_589_nm": 1.58, "refractive_index_at_589_nm_by_polarisation": {"along a": 1.59, "along b": 1.57, "along c": 1.59}, "birefringence_at_long_wavelengths": 0.021, "birefringence_at_589_nm": 0.022, "abbe_number": 55, "onset_of_direct_absorption_at_1_per_μm_eV": 6.75, "onset_above_band_gap_eV": 0.57, "onset_of_direct_absorption_at_10_per_μm_eV": 6.98, "direct_absorption_at_589_nm_per_μm": 0, "efficiency_of_an_ideal_solar_cell_0.5_μm_thick_by_direct_absorption_percent": 0.0}, "ground_state": {"method": "r²SCAN", "program": "dft", "energy_above_hull_meV_per_atom": 44, "magnetic_order": "none"}, "notes_on_the_results": {"notes": ["Every transition is moved up by 0.99 eV, which makes the least direct gap 6.73 eV, as in HSE06. The band gap in HSE06 is 6.18 eV, and without phonons nothing is absorbed between the two.", "The transition across r²SCAN's least direct gap, at the zone-boundary point k = (0, 0.5, 0.5), is allowed: its Kane energy 2|p|²/m is 1.36 eV, as a mean over polarisations (0.00 along a, 4.1 along b and 0.00 along c).", "Some polarisation reaches 1 per μm at 6.73 eV, and at 7.36 eV all of them do, a spread of 0.63 eV. By axis, it is first reached at 6.95 eV along a, 6.73 eV along b and 7.36 eV along c.", "Up to 14 eV, the mean ε₂, smoothed by 0.1 eV, has 6 peaks, of which the lowest in energy and the most prominent are 1.6 at 7.1 eV, 2.8 at 8.0 eV, 2.3 at 9.2 eV and 1.6 at 11.4 eV.", "Spin–orbit coupling, which is left out, narrows the least direct gap by 0.89 eV, and may move the onsets by as much."]}, "run_times": {"this_property": ["HSE06 single point with band energies (12 atoms, 32 k-points, bands at 1 k-point): 11 s on 16 vCPUs (Intel Xeon).", "r²SCAN single point with independent-particle optics, 2 runs (12 atoms, 96 k-points): 21 s (1 k-point for the optics, 39 empty bands) and 4.5 min (54 empty bands, k·p interpolation between the k-points) on 4 vCPUs (Intel Xeon).", "Together these used 22 vCPU-minutes."]}}